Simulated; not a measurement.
{"formula": "Ba2YInSe5", "space_group": "Cmc2_1", "property": "infrared spectrum", "method": {"name": "r²SCAN+rVV10, from the harmonic vibrations at Γ and the Born charges, with the response to a field in r²SCAN", "program": "dft", "known_error": "In our tests of r²SCAN on 200 measured infrared and Raman lines of 41 crystals, half of the frequencies were within 1.6% and nine in ten within 7%, soft ones worst, but no intensity was compared with a measurement."}, "notes": ["By symmetry, the optical modes are 9A2, seen in Raman spectra alone; and 17A1 + 8B1 + 17B2, seen in both Raman and infrared spectra.", "Only a few kinds of bond are examined in naming a mode's motion, so it may also stretch others.", "The lines are at their harmonic, transverse frequencies. Stability away from Γ wasn't calculated. Intensities are areas, averaged over directions and for a mole of the formula as it's written. A relative one has the largest as 100, and is null where symmetry forbids the line. Brackets give the direction of the field that is absorbed. Only the main shares of the kinetic energy are given.", "The remaining notes are on the crystal's structure and ground state.", "The gap in r²SCAN+rVV10 is typically 20 to 30% too narrow, by our tests."], "values": {"infrared_active_lines": 42, "strongest_line_cm-1": 153, "its_intensity_km_per_mol": 430, "total_intensity_km_per_mol": 1973, "highest_polar_longitudinal_frequency_cm-1": 250, "lines": [{"frequency_cm-1": 38, "symmetry": "A1 (∥ c)", "relative_intensity": 2, "raman_active": true, "kinetic_energy": "Se 51%, Ba 25%"}, {"frequency_cm-1": 43, "symmetry": "A1 (∥ c)", "relative_intensity": 0, "raman_active": true, "kinetic_energy": "In 34%, Ba 32%, Se 31%"}, {"frequency_cm-1": 47, "symmetry": "A2", "relative_intensity": null, "raman_active": true, "kinetic_energy": "Se 45%, In 37%, Y 16%"}, {"frequency_cm-1": 49, "symmetry": "B2 (∥ b)", "relative_intensity": 0, "raman_active": true, "kinetic_energy": "Ba 55%, Se 28%"}, {"frequency_cm-1": 56, "symmetry": "A2", "relative_intensity": null, "raman_active": true, "kinetic_energy": "Ba 61%, Se 30%"}, {"frequency_cm-1": 57, "symmetry": "B1 (∥ a)", "relative_intensity": 0, "raman_active": true, "kinetic_energy": "In 41%, Se 33%, Ba 26%"}, {"frequency_cm-1": 59, "symmetry": "B2 (∥ b)", "relative_intensity": 2, "raman_active": true, "kinetic_energy": "Se 52%, In 36%"}, {"frequency_cm-1": 60, "symmetry": "A1 (∥ c)", "relative_intensity": 0, "raman_active": true, "kinetic_energy": "Ba 37%, Se 33%, In 24%"}, {"frequency_cm-1": 63, "symmetry": "A2", "relative_intensity": null, "raman_active": true, "kinetic_energy": "Ba 72%, Se 26%"}, {"frequency_cm-1": 68, "symmetry": "B2 (∥ b)", "relative_intensity": 0, "raman_active": true, "kinetic_energy": "In 34%, Se 30%, Ba 22%"}, {"frequency_cm-1": 71, "symmetry": "B1 (∥ a)", "relative_intensity": 0, "raman_active": true, "kinetic_energy": "Se 49%, Y 29%"}, {"frequency_cm-1": 71, "symmetry": "A1 (∥ c)", "relative_intensity": 5, "raman_active": true, "kinetic_energy": "Ba 48%, Se 30%"}, {"frequency_cm-1": 72, "symmetry": "B2 (∥ b)", "relative_intensity": 3, "raman_active": true, "kinetic_energy": "Ba 46%, Se 28%, In 21%"}, {"frequency_cm-1": 73, "symmetry": "A2", "relative_intensity": null, "raman_active": true, "kinetic_energy": "Se 44%, Y 27%, In 21%"}, {"frequency_cm-1": 79, "symmetry": "B1 (∥ a)", "relative_intensity": 0, "raman_active": true, "kinetic_energy": "Ba 92%"}, {"frequency_cm-1": 80, "symmetry": "A1 (∥ c)", "relative_intensity": 4, "raman_active": true, "kinetic_energy": "Se 61%, Ba 22%"}, {"frequency_cm-1": 82, "symmetry": "B2 (∥ b)", "relative_intensity": 13, "raman_active": true, "kinetic_energy": "Se 56%, Ba 29%"}, {"frequency_cm-1": 89, "symmetry": "B2 (∥ b)", "relative_intensity": 0, "raman_active": true, "kinetic_energy": "Ba 78%, Se 16%"}, {"frequency_cm-1": 98, "symmetry": "A1 (∥ c)", "relative_intensity": 7, "raman_active": true, "kinetic_energy": "Ba 68%, Se 25%"}, {"frequency_cm-1": 103, "symmetry": "A1 (∥ c)", "relative_intensity": 0, "raman_active": true, "kinetic_energy": "Ba 54%, Se 37%"}, {"frequency_cm-1": 105, "symmetry": "B1 (∥ a)", "relative_intensity": 0, "raman_active": true, "kinetic_energy": "Se 96%"}, {"frequency_cm-1": 110, "symmetry": "A2", "relative_intensity": null, "raman_active": true, "kinetic_energy": "Se 85%"}, {"frequency_cm-1": 113, "symmetry": "B2 (∥ b)", "relative_intensity": 0, "raman_active": true, "kinetic_energy": "Se 74%, Ba 17%"}, {"frequency_cm-1": 115, "symmetry": "B2 (∥ b)", "relative_intensity": 5, "raman_active": true, "kinetic_energy": "Se 55%, Ba 42%"}, {"frequency_cm-1": 116, "symmetry": "A2", "relative_intensity": null, "raman_active": true, "kinetic_energy": "Se 77%, Ba 23%"}, {"frequency_cm-1": 118, "symmetry": "B1 (∥ a)", "relative_intensity": 10, "raman_active": true, "kinetic_energy": "Se 77%, Y 20%"}, {"frequency_cm-1": 118, "symmetry": "A1 (∥ c)", "relative_intensity": 7, "raman_active": true, "kinetic_energy": "Se 77%, Ba 18%"}, {"frequency_cm-1": 122, "symmetry": "A2", "relative_intensity": null, "raman_active": true, "kinetic_energy": "Se 68%, Ba 20%"}, {"frequency_cm-1": 122, "symmetry": "B1 (∥ a)", "relative_intensity": 43, "raman_active": true, "kinetic_energy": "Se 68%, Ba 32%"}, {"frequency_cm-1": 123, "symmetry": "A1 (∥ c)", "relative_intensity": 9, "raman_active": true, "kinetic_energy": "Se 70%, Ba 22%"}, {"frequency_cm-1": 123, "symmetry": "B2 (∥ b)", "relative_intensity": 1, "raman_active": true, "kinetic_energy": "Se 71%, Ba 17%"}, {"frequency_cm-1": 134, "symmetry": "A1 (∥ c)", "relative_intensity": 27, "raman_active": true, "kinetic_energy": "Se 73%, Ba 26%"}, {"frequency_cm-1": 136, "symmetry": "B2 (∥ b)", "relative_intensity": 26, "raman_active": true, "kinetic_energy": "Se 77%, Ba 16%"}, {"frequency_cm-1": 142, "symmetry": "B2 (∥ b)", "relative_intensity": 40, "raman_active": true, "kinetic_energy": "Se 75%, Ba 20%"}, {"frequency_cm-1": 146, "symmetry": "A1 (∥ c)", "relative_intensity": 5, "raman_active": true, "kinetic_energy": "Se 84%"}, {"frequency_cm-1": 153, "symmetry": "B1 (∥ a)", "relative_intensity": 100, "raman_active": true, "kinetic_energy": "Se 59%, Y 39%"}, {"frequency_cm-1": 154, "symmetry": "A2", "relative_intensity": null, "raman_active": true, "kinetic_energy": "Se 59%, Y 39%"}, {"frequency_cm-1": 160, "symmetry": "A1 (∥ c)", "relative_intensity": 0, "raman_active": true, "kinetic_energy": "Se 82%"}, {"frequency_cm-1": 161, "symmetry": "B2 (∥ b)", "relative_intensity": 14, "raman_active": true, "kinetic_energy": "Se 71%, In 18%", "motion": "stretches In–Se"}, {"frequency_cm-1": 168, "symmetry": "B2 (∥ b)", "relative_intensity": 2, "raman_active": true, "kinetic_energy": "Se 90%"}, {"frequency_cm-1": 171, "symmetry": "A1 (∥ c)", "relative_intensity": 5, "raman_active": true, "kinetic_energy": "Se 75%"}, {"frequency_cm-1": 172, "symmetry": "B2 (∥ b)", "relative_intensity": 0, "raman_active": true, "kinetic_energy": "Se 94%"}, {"frequency_cm-1": 174, "symmetry": "A1 (∥ c)", "relative_intensity": 0, "raman_active": true, "kinetic_energy": "Se 89%", "motion": "stretches In–Se"}, {"frequency_cm-1": 189, "symmetry": "A1 (∥ c)", "relative_intensity": 9, "raman_active": true, "kinetic_energy": "Y 52%, Se 44%"}, {"frequency_cm-1": 191, "symmetry": "B2 (∥ b)", "relative_intensity": 41, "raman_active": true, "kinetic_energy": "Y 51%, Se 47%"}, {"frequency_cm-1": 193, "symmetry": "A1 (∥ c)", "relative_intensity": 23, "raman_active": true, "kinetic_energy": "Y 45%, Se 44%"}, {"frequency_cm-1": 198, "symmetry": "B1 (∥ a)", "relative_intensity": 27, "raman_active": true, "kinetic_energy": "Se 65%, In 35%", "motion": "stretches In–Se"}, {"frequency_cm-1": 198, "symmetry": "A2", "relative_intensity": null, "raman_active": true, "kinetic_energy": "Se 66%, In 33%", "motion": "stretches In–Se"}, {"frequency_cm-1": 211, "symmetry": "B2 (∥ b)", "relative_intensity": 2, "raman_active": true, "kinetic_energy": "Y 50%, Se 41%"}, {"frequency_cm-1": 238, "symmetry": "A1 (∥ c)", "relative_intensity": 23, "raman_active": true, "kinetic_energy": "In 51%, Se 48%", "motion": "stretches In–Se"}, {"frequency_cm-1": 250, "symmetry": "B2 (∥ b)", "relative_intensity": 0, "raman_active": true, "kinetic_energy": "Se 50%, In 48%", "motion": "stretches In–Se"}]}, "structure": {"cell": {"a": 4.27, "b": 18.811, "c": 13.322}, "sites": [["Ba", "4a", 0, 0.1172, 0], ["Ba", "4a", 0, 0.1325, 0.3679], ["Y", "4a", 0, 0.2107, 0.6639], ["In", "4a", 0, 0.4482, 0.2449], ["Se", "4a", 0, 0.05, 0.6314], ["Se", "4a", 0, 0.291, 0.0238], ["Se", "4a", 0, 0.3129, 0.3127], ["Se", "4a", 0, 0.3568, 0.6813], ["Se", "4a", 0, 0.4948, 0.9163]], "relaxed_in": "r²SCAN+rVV10", "starting_structure": "a measured one from the Crystallography Open Database"}, "ground_state": {"method": "r²SCAN+rVV10", "program": "dft", "energy_above_hull_meV_per_atom": 0, "magnetic_order": "none"}, "notes_on_the_results": {"notes": ["The Born charges, as means over directions and each element's atoms, are 2.72 for Ba, 3.48 for Y, 2.76 for In and −2.33 for Se. A line's dipole needn't follow from the mean Born charges, since their principal values run from 2.57 to 4.33 for Y and from −3.28 to −1.53 for Se."]}, "run_times": {"this_property": ["r²SCAN+rVV10 finite-difference Γ-point phonons with their ground state (18 atoms, 40 k-points): 5.8 min on 16 vCPUs (AMD EPYC).", "r²SCAN DFPT permittivity and Born charges with their ground state (18 atoms, 40 k-points, further k-points of its own for the field's response): 90 s on 16 vCPUs (AMD EPYC).", "Together these used 1.9 vCPU-hours."]}}